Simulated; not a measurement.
{"formula": "LaInSn2Cl8", "space_group": "P-1", "property": "Mössbauer parameters", "of": {"nucleus": "119Sn"}, "method": {"name": "r²SCAN+rVV10", "program": "dft", "known_error": "In our tests its isomer shifts missed 27 measured ones by 0.12 mm/s on average, and its splittings were typically a quarter off, and too large for tin(II)."}, "notes": ["The parameters are for atoms at rest. Velocities are for the γ ray of 23.87 keV. The splitting has the sign of eQVzz, for the excited level's tabulated quadrupole moment Q of −132 mb (Stone, IAEA, INDC(NDS)-0833, 2021).", "The isomer shift is against CaSnO₃ or SnO₂, from the density at the nucleus by a straight line that is fitted to the measured shifts of 27 sites. How well it ranks similar crystals hasn't been tested.", "Spin–orbit coupling is left out, which can move the gradients at and beside In and Sn. In our tests it moved some heavy elements' by next to nothing, and Bi's in Bi₂Se₃ by over half.", "The remaining notes are on the crystal's structure and ground state.", "The gap of a halide in r²SCAN+rVV10 is typically 25 to 35% too narrow, by our tests."], "values": {"sites": {"Sn": {"isomer_shift_mm_per_s": 3.93, "quadrupole_splitting_mm_per_s": 1.19, "Vzz_1e21_V_per_m2": -14.2, "asymmetry": 0.16, "Vzz_axis": "at 19° to its shortest bond (to Cl)"}}}, "structure": {"cell": {"a": 6.028, "b": 6.692, "c": 9.269, "alpha": 85.14, "beta": 85.26, "gamma": 90.34}, "sites": [["La", "1a", 0, 0, 0], ["In", "1b", 0, 0, 0.5], ["Sn", "2i", 0.5331, 0.5114, 0.7391], ["Cl", "2i", 0.2305, 0.8299, 0.7695], ["Cl", "2i", 0.2713, 0.8683, 0.2186], ["Cl", "2i", 0.262, 0.3544, 0.9641], ["Cl", "2i", 0.2588, 0.3738, 0.5786]], "relaxed_in": "r²SCAN+rVV10", "starting_structure": "a calculated one from the Alexandria database"}, "ground_state": {"method": "r²SCAN+rVV10", "program": "dft", "energy_above_hull_meV_per_atom": 98, "magnetic_order": "none"}, "notes_on_the_results": {"notes": ["By Löwdin's projections, Sn's valence shell holds 1.89 s and 1.37 p electrons, of which the p orbital along the axis of Vzz holds 0.53 electrons, and the two across it 0.42 each on average. These counts move charge from anions to cations, so they compare only between sites with like neighbours, and to about 0.03 electron. In our tests an imbalance of under 0.2 electron followed the gradient poorly. In a few test crystals an s electron was worth about +3.6 mm/s of shift, and a p electron −0.4."]}, "run_times": {"this_property": ["r²SCAN+rVV10 single point with electric field gradients (12 atoms, 108 k-points): 11 s on 16 vCPUs (Intel Xeon).", "r²SCAN+rVV10 single point (12 atoms, 108 k-points): 13 s on 16 vCPUs (Intel Xeon).", "Together these used 6.4 vCPU-minutes."]}}